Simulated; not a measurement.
{"formula": "C12H6CdF2N2O4", "space_group": "C2/c", "property": "orbital make-up of the electronic states", "method": {"name": "r²SCAN+rVV10, with Löwdin's projections of the states", "program": "our DFT code", "known_error": "In our tests on 61 crystals, our DFT code and VASP agreed within 0.05 eV on a centre and 1 point on a share nine times in ten, but another choice of orbitals often changes a share by 10 to 60% of itself, and typically moves a centre by 0.1 eV, or by 0.3 for an early metal's d and 0.7 for a metal's p."}, "notes": ["Our DFT code projects the states on free atoms' orbitals, made orthogonal by Löwdin's method, and our own script averages over energy, so counts and shares are approximate.", "A shell's centre is the mean energy of the middle 80% of its filled states, over all its element's atoms, and its marks are the means around their 10% and 90% points. Its count includes its share of the bonds, so a formally empty shell has one too.", "In our tests against measurement (in arXiv:1505.05245 and arXiv:2007.11150), r²SCAN put the d states of Zn and Cd 1.6 to 3.2 eV too high.", "Energies are from the valence-band top, and states are counted down to −12 eV, or −17 for Cd 4d. A shell may have gaps between its marks, so its centre is a mean and needn't be a level. Weight in a distant band can pull a mark far out, and the centre too.", "The shares of the highest filled and the lowest empty state are means over any states that are degenerate with them. Those within 0.3 eV can differ, since a flatter band nearby can outweigh that state.", "The rest of the states lies in shells that aren't named, such as most elements' outer s, or in no orbital, as between the atoms. Most metals' empty p shells aren't projected on, so their neighbours' counts and shares take in part of that weight.", "The remaining notes are on the crystal's structure and ground state.", "The gap in r²SCAN+rVV10 is typically 20 to 30% too narrow, by our tests."], "caution": "Some of these results are doubtful; see the notes after them.", "values": {"filled_shells": {"Cd 4d": {"electrons_per_atom": 10.0, "centre_eV": -5.87, "lower_mark_eV": -7.0, "upper_mark_eV": -4.1}, "C 2p": {"electrons_per_atom": 2.5, "centre_eV": -5.09, "lower_mark_eV": -9.9, "upper_mark_eV": -0.8}, "O 2p": {"electrons_per_atom": 4.8, "centre_eV": -2.58, "lower_mark_eV": -7.0, "upper_mark_eV": -0.2}, "N 2p": {"electrons_per_atom": 3.6, "centre_eV": -4.07, "lower_mark_eV": -9.5, "upper_mark_eV": -0.9}, "H 1s": {"electrons_per_atom": 0.7, "centre_eV": -5.91, "lower_mark_eV": -10.0, "upper_mark_eV": -3.1}, "F 2p": {"electrons_per_atom": 5.3, "centre_eV": -5.68, "lower_mark_eV": -9.0, "upper_mark_eV": -2.8}}, "shares_within_0.3_eV_of_the_valence_band_top_percent": {"O 2p": 75, "C 2p": 12, "N 2p": 6, "Cd 4d": 2, "F 2p": 1, "H 1s": 1, "the rest": 3}, "shares_within_0.3_eV_of_the_conduction_band_bottom_percent": {"C 2p": 73, "N 2p": 13, "O 2p": 9, "the rest": 5}, "shares_of_the_highest_filled_state_percent": {"O 2p": 56, "C 2p": 17, "N 2p": 15, "Cd 4d": 5, "H 1s": 1, "F 2p": 1, "the rest": 5}, "shares_of_the_lowest_empty_state_percent": {"C 2p": 76, "O 2p": 11, "N 2p": 7, "the rest": 6}}, "structure": {"cell": {"a": 15.436, "b": 8.764, "c": 8.989, "beta": 114.13}, "sites": [["Cd", "4e", 0, 0.118, 0.25], ["C", "8f", 0.0718, 0.3129, 0.0118], ["C", "8f", 0.1343, 0.3864, 0.9611], ["C", "8f", 0.1412, 0.1213, 0.6558], ["C", "8f", 0.1915, 0.2829, 0.2677], ["C", "8f", 0.2278, 0.4103, 0.0649], ["C", "8f", 0.2428, 0.1427, 0.7759], ["O", "8f", 0.0831, 0.0817, 0.713], ["O", "8f", 0.1228, 0.1486, 0.508], ["N", "8f", 0.1009, 0.2614, 0.1644], ["H", "8f", -0.0008, 0.292, 0.9282], ["H", "8f", 0.2109, 0.2384, 0.3889], ["H", "8f", 0.2226, 0.0333, 0.9744], ["F", "8f", 0.1028, 0.4316, 0.8051]], "relaxed_in": "r²SCAN+rVV10", "starting_structure": "a measured one from the Crystallography Open Database"}, "ground_state": {"method": "r²SCAN+rVV10", "program": "our DFT code", "energy_above_hull_meV_per_atom": 282, "magnetic_order": "none"}, "notes_on_the_results": {"notes": ["What a shell has below the lowest energy that is counted, as in the 2s bands of N, O and F, is left out, so its count can be short. That limit may run through a band here, so the marks and centres of H 1s may depend on it.", "The remaining notes are on the crystal's structure and ground state.", "Its volume ends 6% smaller and its cell's b ends 7% shorter than in the measured structure from which it began."]}, "run_times": {"this_property": ["Our DFT code, r²SCAN+rVV10 single point with density of states (54 atoms, 48 k-points, 448-point k-mesh for the density of states): 1.8 min on 16 vCPUs (AMD EPYC)."]}}